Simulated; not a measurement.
{"title": "On bare α-Al₂O₃(0001), one Al atom takes 3 Cl and then 1 DME", "sort": "ligand addition", "process": "A model of a step in thermal atomic layer etching. Materials and reagents are varied systematically, so this pair needn't be a known or workable etch.", "surface": "bare α-Al₂O₃(0001). The reacting atom is one of the top Al atoms, chosen for its low coordination. It starts with 3 O as neighbours.", "notation": "Each energy is that of its equation's right side less the left, so it's negative where energy is released. What isn't in square brackets is a gas. DME is 1,2-dimethoxyethane.", "series": [{"series": "On oxides, a metal atom takes 3 Cl and then 1 DME", "what_changes": "the surface", "here": "bare α-Al₂O₃(0001)"}, {"series": "On bare α-Al₂O₃(0001), one Al atom takes 3 Cl and then 1 of a neutral base", "what_changes": "the ligand", "here": "DME"}], "method": {"slab": "The slab was cut from the bulk crystal, with 4 Al–O₃–Al layers, of which the lowest is held. Its back is bare and relaxed. For this record DFT relaxed all but the 35 held atoms of the slab's 140 (Al₅₆O₈₄), in a periodic cell of 12.58 by 12.58 Å at 120° (1.37 nm²) that is 27.5 Å high.", "dft": "Plane-wave PAW DFT in our DFT code, with a cutoff of 570 eV (around which the plane waves fade out), the Γ point alone, Gaussian smearing of 0.02 eV and a dipole correction. Each gas is one molecule in a box, at the same cutoff. Structures were converged on r²SCAN+rVV10's own forces, to 0.03 eV/Å unless a doubt says otherwise, by our optimiser, in which a learned potential only chooses the next point. Each energy is then a single point with a search for lower electronic states, magnetic ones included. The values in HSE06-D3(BJ), rev-vdW-DF2, RPBE and ωB97M-V are such single points on r²SCAN+rVV10's structures, and not those methods' own minima or saddles. RPBE has no dispersion term, so can put a state that dispersion binds, as it does a large adsorbed molecule, far too high.", "search": "Each changed surface was searched with the potential PET-MAD-S 1.6, learned from r²SCAN without spin, with D3(BJ) added, in 480 to 912 relaxations from random starts, short hot dynamics, ligands placed anew, hops of anions and hops of protons. Only forms in which every ligand is whole and bonded to the reacting atom, and no other metal atom has moved by over 1.6 Å, were counted. Those counts include a deeper search, from new starts and with more moves of anions, for the surface with 3 Cl on its Al atom and 3 H on its O atoms, the surface with 3 Cl and 1 DME on its Al atom and 3 H on its O atoms and the surface without its Al atom and with 3 H in its place. Some of its starts had the Cl and OH where other ligands' searches had put them. The vacancy was also searched without the limit on moves, which gained 0.1 eV at most. Molecules' shapes and spins were searched with the learned potential OrbMol-v2. DFT relaxed the lowest one or few of each, and its own lowest is given. A lower form may exist.", "crystal": "The bulk crystal is Al₂O₃ in the space group R-3c, relaxed in r²SCAN+rVV10, with a 5×5×5 mesh of k-points."}, "known_errors": ["This sort of step hasn't been checked against measurements on surfaces.", "A search with twice the effort and another seed led DFT to a form of one of the changed surfaces over 0.1 eV lower in 11 of 46 repeated cases (by up to 1.33 eV). Those repeats were made without any deeper search. On halides, slabs with 1.5 to 2.1 times the atoms changed 12 cases' energies by 0.076 eV on average (2.1% of their mean size), and by at most 0.22. VASP, on the same structures and where it found the same total moments, changed 26 cases' energies by 0.035 eV on average (1.3% of their mean size), and by at most 0.18. A finer k-mesh changed 24 cases' energies by 0.007 eV on average (0.2% of their mean size), and by at most 0.08.", "With two or more ligands on the atom, one search alone can miss a far lower form. ", "Molecules and crystals passed our check of the changes between like cases, against measured or tabulated enthalpies, which include the vibrations that these energies lack. r²SCAN+rVV10's mean errors, with their shares of the enthalpies' mean size, were 0.17 eV (5%) for 19 sublimations of halides, 0.10 eV (9%) for 13 gaseous dimers and adducts, 0.31 eV (33%) for 9 gas reactions that each exchange two to four F for Cl (half of it from InF₃ alone) and 0.33 eV (35%) for 4 reactions that form gaseous acetylacetonates. In the first two groups its values mostly lie above the enthalpies. On r²SCAN+rVV10's structures the four shares were 4, 8, 50 and 52% in HSE06-D3(BJ); 11, 10, 39 and 46% in rev-vdW-DF2; 43, 42, 41 and 53% in RPBE; 4, 5, 35 and 24% in ωB97M-V.", "Energies are electronic ones, extrapolated to no smearing, with no zero-point, thermal or entropy terms and no spin–orbit coupling. They hold for this slab and coverage, and the slab's size wasn't varied for this case.", "These are differences between minima. No barrier was calculated, nor any decomposition of the ligands, and each gas is the one written molecule, though some would condense or form larger ones."], "values": [{"quantity": "energy to take up the last ligand", "definition": "[the surface with 3 Cl on its Al atom and 3 H on its O atoms] + DME → [the surface with 3 Cl and 1 DME on its Al atom and 3 H on its O atoms]", "eV": {"r²SCAN+rVV10": 0.58, "HSE06-D3(BJ)": 0.64, "rev-vdW-DF2": 0.71, "RPBE": 1.93, "ωB97M-V": 0.49}, "agreement": "The 4 methods with dispersion agree on the sign, and span 0.22 eV, or 38% of r²SCAN+rVV10's value. RPBE, without dispersion, has the same sign as r²SCAN+rVV10."}, {"quantity": "energy for the atom to leave with its ligands", "definition": "[the surface with 3 Cl and 1 DME on its Al atom and 3 H on its O atoms] → [the surface without its Al atom and with 3 H in its place] + AlCl₃(DME)", "eV": {"r²SCAN+rVV10": 3.6, "HSE06-D3(BJ)": 3.8, "rev-vdW-DF2": 3.23, "RPBE": 1.4, "ωB97M-V": 3.65}, "agreement": "The 4 methods with dispersion agree on the sign, and span 0.57 eV, or 16% of r²SCAN+rVV10's value. RPBE, without dispersion, has the same sign as r²SCAN+rVV10."}, {"quantity": "energy of the whole removal from this site", "definition": "[the starting surface] + 3 HCl + DME → [the surface without its Al atom and with 3 H in its place] + AlCl₃(DME)", "eV": {"r²SCAN+rVV10": -2.86, "HSE06-D3(BJ)": -2.6, "rev-vdW-DF2": -2.51, "RPBE": -2.01, "ωB97M-V": -2.73}, "agreement": "The 4 methods with dispersion agree on the sign, and span 0.35 eV, or 12% of r²SCAN+rVV10's value. RPBE, without dispersion, has the same sign as r²SCAN+rVV10."}, {"quantity": "energy of the whole removal from the bulk crystal", "definition": "[one Al atom's share of the bulk crystal] + 3 HCl + DME → AlCl₃(DME) + 1.5 H₂O", "eV": {"r²SCAN+rVV10": 0.07, "HSE06-D3(BJ)": 0.17, "rev-vdW-DF2": 0.06, "RPBE": -0.3, "ωB97M-V": 0.11}, "agreement": "The 4 methods with dispersion agree on the sign, and span 0.11 eV. RPBE, without dispersion, has the opposite sign to r²SCAN+rVV10."}], "notes": ["With 3 Cl, the Al atom has moved 5.6 Å from its site.", "In the search for the surface with 3 Cl and 1 DME on its Al atom and 3 H on its O atoms, the learned potential met a form 2.68 eV below its own lowest, in which a ligand was no longer bonded to the reacting atom, and which DFT didn't calculate. That form was passed over, so the state may be metastable.", "With 3 Cl and 1 DME, the Al atom has moved 4.5 Å from its site, and is already partly removed.", "In r²SCAN+rVV10 the last DME's uptake costs energy. Only forms that hold it on this Al atom were counted, so that state may be a forced one, whose energy includes the cost of opening the site, or a lower form was missed. The bonds that tie the atom to the surface fall from 3 to 1."], "states": {"about": "All of these are r²SCAN+rVV10's, unless a key names another method. An atom's number is its place in the cell, and a bonded neighbour is any atom within about 1.3 times the sum of the covalent radii. A slab's gap and edges are those of the whole thin slab at its k-points, surface states and underside included, so they aren't the material's own. Where a molecule has no bound empty level, its LUMO is a state of its box. The dipole is the whole cell's, and is positive where its positive end is on top. Numbers differ from state to state. Positions are those of the reacting atom, its ligands and their bonded neighbours, or of the atoms around a vacancy, with the vacuum along +z.", "each": [{"state": "the starting surface", "formula": "Al₅₆O₈₄", "bonded_neighbours_Å": {"Al139": "O130 1.69, O126 1.69, O118 1.69"}, "bonds_that_tie_it_to_the_surface_Å": {"Al139": [1.69, 1.69, 1.69]}, "bader_charges_e": {"Al139": 2.55}, "gap_eV": {"r²SCAN+rVV10": 5.37, "HSE06-D3(BJ)": 6.18}, "band_edges_from_the_vacuum_eV": {"r²SCAN+rVV10": {"highest_filled": -6.65, "lowest_empty": -1.28}, "HSE06-D3(BJ)": {"highest_filled": -7.37, "lowest_empty": -1.19}}, "dipole_e_Å": 0.01, "positions_Å": "O118 10.56 3.56 12.62; O126 8.71 5.81 12.62; O130 7.69 3.08 12.62; Al139 8.98 4.15 12.76"}, {"state": "the surface with 3 Cl on its Al atom and 3 H on its O atoms", "formula": "Al₅₆H₃O₈₄Cl₃", "other_starts_relaxed_by_dft_lie_higher_by_eV": [0.71, 1.08], "bonded_neighbours_Å": {"Al139": "O129 1.87, O115 1.88, O122 1.88, Cl144 2.38, Cl143 2.39, Cl146 2.40", "H141": "O130 0.97", "H142": "O118 0.96", "H145": "O126 0.96"}, "bonds_that_tie_it_to_the_surface_Å": {"Al139": [1.87, 1.88, 1.88]}, "ligands'_bonds_to_metal_atoms_Å": ["Cl: Cl143–Al138 2.25, Cl143–Al139 2.39", "Cl: Cl144–Al136 2.25, Cl144–Al139 2.38", "Cl: Cl146–Al135 2.25, Cl146–Al139 2.40"], "rise_from_its_starting_place_Å": 1.1, "bader_charges_e": {"Al139": 2.55, "Cl143": -0.84, "Cl144": -0.84, "Cl146": -0.84, "sum over the ligands": -2.52}, "gap_eV": {"r²SCAN+rVV10": 5.41, "HSE06-D3(BJ)": 6.24}, "dipole_e_Å": -0.27}, {"state": "the surface with 3 Cl and 1 DME on its Al atom and 3 H on its O atoms", "formula": "Al₅₆C₄H₁₃O₈₆Cl₃", "other_starts_relaxed_by_dft_lie_higher_by_eV": [0.01, 0.14, 0.8, 0.96, 0.98, 1.03], "bonded_neighbours_Å": {"Al139": "O123 1.76, O147 1.95, Cl162 2.15, Cl141 2.39, Cl159 2.53", "H142": "O130 0.96", "H160": "O118 0.97", "H161": "O126 0.96"}, "bonds_that_tie_it_to_the_surface_Å": {"Al139": [1.76]}, "ligands'_bonds_to_metal_atoms_Å": ["Cl: Cl141–Al137 2.24, Cl141–Al139 2.39", "DME: O143–Al134 1.90, O147–Al139 1.95", "Cl: Cl159–Al136 2.23, Cl159–Al139 2.53", "Cl: Cl162–Al139 2.15"], "rise_from_its_starting_place_Å": 2.07, "bader_charges_e": {"Al139": 2.52, "Cl141": -0.85, "O143": -1.23, "O147": -1.22, "Cl159": -0.84, "Cl162": -0.82, "sum over the ligands": -2.53}, "gap_eV": {"r²SCAN+rVV10": 5.09, "HSE06-D3(BJ)": 5.75}, "band_edges_from_the_vacuum_eV": {"r²SCAN+rVV10": {"highest_filled": -5.51, "lowest_empty": -0.42}, "HSE06-D3(BJ)": {"highest_filled": -6.28, "lowest_empty": -0.53}}, "dipole_e_Å": 0.79, "positions_Å": "O118 10.53 3.56 12.61; O123 4.95 2.63 13.18; O126 8.72 5.74 12.58; O130 7.60 3.10 12.51; Al134 0.84 2.57 13.05; Al136 5.35 0.86 13.23; Al137 4.52 5.75 13.00; Al139 5.12 3.22 14.83; Cl141 4.87 5.57 15.21; H142 7.63 3.39 13.42; O143 0.79 2.31 14.93; C144 1.14 0.99 15.42; C145 1.02 3.38 15.85; C146 2.35 4.04 15.61; O147 3.48 3.16 15.90; C148 3.72 3.03 17.33; H149 0.99 0.30 14.59; H150 0.49 0.75 16.26; H151 2.19 0.97 15.70; H152 0.25 4.14 15.66; H153 0.89 3.00 16.86; H154 2.44 4.33 14.56; H155 2.44 4.94 16.22; H156 3.87 4.02 17.75; H157 2.87 2.53 17.78; H158 4.61 2.42 17.45; Cl159 5.18 0.76 15.45; H160 9.66 3.96 12.68; H161 8.87 6.11 13.46; Cl162 7.07 3.34 15.73"}, {"state": "DME", "formula": "C₄H₁₀O₂", "bader_charges_e": {"O5": -1.12}}, {"state": "the surface without its Al atom and with 3 H in its place", "formula": "Al₅₅H₃O₈₄", "bonded_neighbours_Å": {"H140": "O130 0.96", "H141": "O126 0.97", "H142": "O118 0.96", "O130": "H140 0.96, Al111 1.80, Al102 1.89", "O118": "H142 0.96, Al107 1.80, Al104 1.89", "O126": "H141 0.97, Al112 1.79, Al105 1.86"}, "gap_eV": {"r²SCAN+rVV10": 5.38, "HSE06-D3(BJ)": 6.21}, "dipole_e_Å": 0.02, "positions_Å": "O118 10.51 3.57 12.57; O126 8.73 5.80 12.60; O130 7.70 3.14 12.57; H140 7.38 3.18 13.48; H141 8.92 4.85 12.69; H142 10.59 3.30 13.48"}, {"state": "AlCl₃(DME)", "formula": "AlC₄H₁₀O₂Cl₃", "other_starts_relaxed_by_dft_lie_higher_by_eV": [0.09], "bonded_neighbours_Å": {"Al1": "O9 1.90, Cl2 2.10, Cl4 2.12, Cl3 2.12"}, "bader_charges_e": {"Al1": 2.5, "Cl2": -0.83, "Cl3": -0.84, "Cl4": -0.84, "O5": -1.12, "O9": -1.24}, "homo_lumo_gap_eV": {"r²SCAN+rVV10": 6.36, "HSE06-D3(BJ)": 6.85}, "positions_Å": "Al1 7.56 7.76 9.54; Cl2 8.39 6.14 10.59; Cl3 6.01 7.21 8.19; Cl4 7.09 9.54 10.59; O5 10.36 8.88 10.73; C6 10.55 9.94 11.64; C7 10.91 9.13 9.46; C8 10.34 8.10 8.52; O9 8.91 8.29 8.31; C10 8.58 9.36 7.40; H11 10.08 10.86 11.27; H12 10.07 9.65 12.57; H13 11.62 10.12 11.81; H14 12.00 9.04 9.46; H15 10.67 10.15 9.12; H16 10.81 8.14 7.54; H17 10.44 7.11 8.95; H18 9.10 9.17 6.46; H19 7.50 9.32 7.24; H20 8.86 10.32 7.82"}, {"state": "HCl", "formula": "HCl", "bonded_neighbours_Å": {"H1": "Cl2 1.28"}, "bader_charges_e": {"H1": 0.29, "Cl2": -0.29}}, {"state": "H₂O", "formula": "H₂O", "bonded_neighbours_Å": {"H1": "O2 0.96"}, "bader_charges_e": {"H1": 0.57, "O2": -1.14}}]}, "run_times": ["r²SCAN+rVV10 relaxation in our DFT code, with the learned potential PET-MAD choosing the steps, 13 runs (140 to 162 atoms): 36 to 321 s each on 16 vCPUs (AMD EPYC, AMD EPYC 9755, Intel Xeon).", "r²SCAN+rVV10 single point in our DFT code, with a search for lower electronic states, 13 runs (140 to 162 atoms): 47 to 121 s each on 16 vCPUs (AMD EPYC, Intel Xeon, Intel Xeon 6975P-C).", "search for low forms with the learned potential PET-MAD and D3(BJ), 23 runs (142 to 170 atoms): 1,371 to 8,160 s each on 16 vCPUs (AMD EPYC, Intel Xeon).", "search for low forms with the learned potential PET-MAD and D3(BJ) (140 atoms): 2,277 s on 32 vCPUs (Intel Xeon).", "rev-vdW-DF2 single point in our DFT code, with a search for lower electronic states, 5 runs (140 to 162 atoms): 32 to 99 s each on 16 vCPUs (AMD EPYC, Intel Xeon, Intel Xeon 6975P-C).", "RPBE single point in our DFT code, with a search for lower electronic states, 5 runs (140 to 162 atoms): 20 to 61 s each on 16 vCPUs (AMD EPYC, AMD EPYC 9755, Intel Xeon).", "HSE06-D3(BJ) single point in our DFT code, with a search for lower electronic states, 3 runs (140 to 142 atoms): 14 to 16 s each on one H200.", "ωB97M-V single point in our DFT code, with a search for lower electronic states, 2 runs (140 to 142 atoms): 20 to 26 s each on one H200.", "HSE06-D3(BJ) single point in our DFT code, with a search for lower electronic states (146 atoms): 258 s on 16 vCPUs (AMD EPYC).", "ωB97M-V single point in our DFT code, with a search for lower electronic states (146 atoms): 1,210 s on 16 vCPUs (Intel Xeon).", "HSE06-D3(BJ) single point in our DFT code, with a search for lower electronic states (162 atoms): 17 s on one H100.", "ωB97M-V single point in our DFT code, with a search for lower electronic states, 2 runs (142 to 162 atoms): 30 to 36 s each on one H100.", "search for a molecule's low forms with the learned potential OrbMol-v2, 4 runs (2 to 20 atoms): 8 to 71 s each on 8 vCPUs (AMD EPYC, Intel Xeon).", "r²SCAN+rVV10 relaxation of a molecule in our DFT code, with the learned potential OrbMol-v2 choosing the steps, 5 runs (2 to 20 atoms): 13 to 124 s each on 16 vCPUs (AMD EPYC, Intel Xeon).", "r²SCAN+rVV10 single point of a molecule in our DFT code, with a search for lower electronic states, 3 runs (2 to 16 atoms): 32 to 47 s each on 8 vCPUs (AMD EPYC).", "rev-vdW-DF2 single point of a molecule in our DFT code, with a search for lower electronic states, 3 runs (2 to 16 atoms): 18 to 30 s each on 8 vCPUs (AMD EPYC).", "RPBE single point of a molecule in our DFT code, with a search for lower electronic states, 3 runs (2 to 16 atoms): 9 to 15 s each on 8 vCPUs (AMD EPYC).", "HSE06-D3(BJ) single point of a molecule in our DFT code, with a search for lower electronic states (16 atoms): 13 s on one H200.", "ωB97M-V single point of a molecule in our DFT code, with a search for lower electronic states (16 atoms): 20 s on one H200.", "r²SCAN+rVV10 single point of a molecule in our DFT code, with a search for lower electronic states, 2 runs (20 atoms): 34 to 101 s each on 16 vCPUs (AMD EPYC, Intel Xeon).", "rev-vdW-DF2 single point of a molecule in our DFT code, with a search for lower electronic states (20 atoms): 28 s on 16 vCPUs (AMD EPYC).", "RPBE single point of a molecule in our DFT code, with a search for lower electronic states (20 atoms): 21 s on 16 vCPUs (Intel Xeon).", "HSE06-D3(BJ) single point of a molecule in our DFT code, with a search for lower electronic states (20 atoms): 11 s on one H100.", "ωB97M-V single point of a molecule in our DFT code, with a search for lower electronic states (20 atoms): 22 s on one H100.", "HSE06-D3(BJ) single point of a molecule in our DFT code, with a search for lower electronic states, 2 runs (2 to 3 atoms): 17 to 20 s each on 8 vCPUs (AMD EPYC).", "ωB97M-V single point of a molecule in our DFT code, with a search for lower electronic states, 2 runs (2 to 3 atoms): 60 to 66 s each on 8 vCPUs (AMD EPYC).", "r²SCAN+rVV10 single point of the bulk crystal in our DFT code, with a search for lower electronic states (10 atoms): 4 s on 16 vCPUs (AMD EPYC).", "rev-vdW-DF2 single point of the bulk crystal in our DFT code, with a search for lower electronic states (10 atoms): 5 s on 16 vCPUs (AMD EPYC).", "RPBE single point of the bulk crystal in our DFT code, with a search for lower electronic states (10 atoms): 4 s on 16 vCPUs (AMD EPYC).", "HSE06-D3(BJ) single point of the bulk crystal in our DFT code, with a search for lower electronic states (10 atoms): 13 s on one H200.", "ωB97M-V single point of the bulk crystal in our DFT code, with a search for lower electronic states (10 atoms): 15 s on one H200."]}